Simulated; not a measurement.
{"formula": "CaNb2O6", "space_group": "C2/m", "property": "band gap", "method": {"name": "HSE06, without phonons or spin–orbit coupling, but for the values that name the coupling", "program": "dft"}, "notes": ["Coordinates of k are in the reciprocal axes of the conventional cell."], "caution": "The crystal's structure or ground state is in some doubt; see the notes after the results.", "structure": {"cell": {"a": 9.989, "b": 3.816, "c": 7.229, "beta": 115.85}, "sites": [["Ca", "2a", 0, 0, 0], ["Nb", "4i", 0.18, 0, 0.6304], ["O", "4i", 0.0182, 0, 0.6888], ["O", "4i", 0.2993, 0, 0.432], ["O", "4i", 0.3377, 0, 0.8803]], "relaxed_in": "r²SCAN", "starting_structure": "a guess, made by putting other elements into another crystal's structure, and relaxing or resizing it with learned potentials"}, "values": {"band_gap_eV": 5.27, "gap_type": "direct", "valence_top_at": "zone-boundary point k = (1, 0, 0)", "conduction_bottom_at": "zone-boundary point k = (1, 0, 0)", "least_direct_gap_eV": 5.27, "band_gap_with_spin_orbit_eV": 5.27}, "ground_state": {"method": "r²SCAN", "program": "dft", "energy_above_hull_meV_per_atom": 16, "band_gap_eV": 4.18, "magnetic_order": "none"}, "notes_on_the_results": {"notes": ["The valence bands are as high at a point near k = (1, 0.07, 0), to within 0.01 eV.", "Spin–orbit coupling doesn't change the gap in r²SCAN on this structure, and so is taken not to change HSE06's.", "The remaining notes are on the crystal's structure and ground state.", "The crystal's relaxation moved far from the starting structure.", "The crystal lies 16 meV per atom above another structure of this formula, a measured one (COD 9000191) in space group Pbcn."], "on_the_method": {"known_error": "In our tests on 35 oxides of early transition metals to which it gave over 4 eV, HSE06's gap was always wider than the measured one, mostly an edge of absorption, by 1.0 eV on average."}}, "run_times": {"this_property": ["HSE06 single point with band energies (9 atoms, 50 k-points, bands at 9 k-points): 12 s on 16 vCPUs (AMD EPYC).", "r²SCAN+SOC single point with band energies (9 atoms, 72 k-points, with a search for the band edges over many further k-points): 10 s on 16 vCPUs (AMD EPYC).", "Together these used 5.9 vCPU-minutes.", "Of these, the runs added for a study of the band edges with spin–orbit coupling (methods run: r²SCAN+SOC) used 2.7 vCPU-minutes.", "A calculation may also rest on runs that weren't added for it."]}}